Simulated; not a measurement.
{"formula": "Ba3RhC4", "space_group": "C2/m", "property": "orbital make-up of the electronic states", "method": {"name": "r²SCAN, with Löwdin's projections of the states", "program": "our DFT code", "known_error": "In our tests on 61 crystals, our DFT code and VASP agreed within 0.05 eV on a centre and 1 point on a share nine times in ten, but another choice of orbitals often changes a share by 10 to 60% of itself, and typically moves a centre by 0.1 eV, or by 0.3 for an early metal's d and 0.7 for a metal's p."}, "notes": ["Our DFT code projects the states on free atoms' orbitals, made orthogonal by Löwdin's method, and our own script averages over energy, so counts and shares are approximate.", "A shell's centre is the mean energy of the middle 80% of its filled states, over all its element's atoms, and its marks are the means around their 10% and 90% points. Its count includes its share of the bonds, so a formally empty shell has one too.", "Energies are from the Fermi level, and states are counted down to −12 eV, or −17 for Ba 5p and C 2p. A shell may have gaps between its marks, so its centre is a mean and needn't be a level. Weight in a distant band can pull a mark far out, and the centre too.", "Densities of states are of both spins, and are converged to about 5%, except beside narrow peaks and in dips. Those at the Fermi level are averaged over about 0.1 eV, so beside a steep edge they take in its tail.", "The rest of the states lies in shells that aren't named, such as most elements' outer s, or in no orbital, as between the atoms. Most metals' empty p shells aren't projected on, so their neighbours' counts and shares take in part of that weight.", "The empty d shell of Ba is projected on for the shares, and not for the counts.", "The d shell of Ba is wide enough to take in part of the neighbours' states, so its weight at the Fermi level can be too high.", "These states are calculated without spin–orbit coupling, which would split Ba 5p."], "structure": {"cell": {"a": 17.354, "b": 4.132, "c": 4.937, "beta": 99.87}, "sites": [["Ba", "2a", 0, 0, 0], ["Ba", "4i", 0.1702, 0, 0.7101], ["Rh", "2d", 0, 0.5, 0.5], ["C", "4i", 0.3417, 0, 0.776], ["C", "4i", 0.4033, 0, 0.6631]], "relaxed_in": "r²SCAN", "starting_structure": "a calculated one from the Open Quantum Materials Database"}, "values": {"filled_shells": {"Ba 5p": {"electrons_per_atom": 6.0, "centre_eV": -14.24, "lower_mark_eV": -15.1, "upper_mark_eV": -13.5}, "Rh 4d": {"electrons_per_atom": 8.5, "centre_eV": -2.29, "lower_mark_eV": -5.3, "upper_mark_eV": -1.6}, "C 2p": {"electrons_per_atom": 3.4, "centre_eV": -4.77, "lower_mark_eV": -11.0, "upper_mark_eV": -2.5}}, "states_at_the_fermi_level_per_eV_per_atom": 0.41, "mean_states_per_eV_per_atom_in_ranges_from_the_fermi_level": {"−1.5 to 0 eV": 0.15, "−0.3 to 0 eV": 0.26, "0 to 0.3 eV": 0.55, "0 to 1.5 eV": 0.43}, "shares_at_the_fermi_level_percent": {"Ba 5d": 62, "C 2p": 25, "Rh 4d": 5, "the rest": 9}, "states_at_the_fermi_level_per_eV_per_atom_of_its_element": {"Ba 5d": 0.67, "Rh 4d": 0.15, "C 2p": 0.2}}, "ground_state": {"method": "r²SCAN", "program": "our DFT code", "energy_above_hull_meV_per_atom": 0, "magnetic_order": "none"}, "notes_on_the_results": {"notes": ["Within 1.5 eV of the Fermi level the density of states, per eV and atom and averaged over about 0.1 eV, is highest (0.73) at the upper end of that range. Within 1.5 eV of the Fermi level it is lowest (0.008) at −0.90 eV."]}, "run_times": {"this_property": ["Our DFT code, r²SCAN single point with density of states, 2 runs (8 atoms, 567 k-points, 3,584-point k-mesh for the density of states): 42 to 49 s each on 16 vCPUs (AMD EPYC).", "Of these, the runs added for the analysis of the shells (methods run: r²SCAN) used 11 vCPU-minutes.", "Of these, the runs added for the analysis of the Fermi level (methods run: r²SCAN) used 13 vCPU-minutes.", "A calculation may also rest on runs that weren't added for it."]}}